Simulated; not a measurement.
{"formula": "Ag2ScTi2S6", "space_group": "P-31m", "property": "magnetic ordering temperature, exchange couplings and magnons", "method": {"name": "r²SCAN linear response, with a classical Monte Carlo", "program": "The DFT code and UppASD 6.0.2"}, "notes": ["The spins are turned slightly, with all the electrons free to relax, and the energy is mapped on E = −Σ J e·e over pairs of unit vectors, so a positive J favours parallel spins.", "The response is on a k-mesh of 256 points, with 232 empty bands and a smearing of 0.1 eV.", "The Curie–Weiss temperature is much rougher than an ordering temperature, and can have the wrong sign where couplings compete.", "A coupling's neighbours are the number of such pairs that an atom of its first site has, on average.", "The remaining notes are on the crystal's structure and ground state.", "Without a U, r²SCAN can turn an insulating sulfide or selenide with moments into a metal, as r²SCAN did GaV₄S₈ in our tests, though most such metals had no gap in HSE06 either."], "caution": "Some of these results are doubtful; see the notes after them.", "values": {"neel_temperature_K": 76, "mean_field_temperature_K": 124, "curie_weiss_temperature_K": 109, "model_keeps_the_order": true, "magnon_bandwidth_meV": 295, "fastest_magnon_speed_km_per_s": null, "slowest_magnon_speed_km_per_s": null, "mean_spins_with_what_they_induce_μB": {"Ti": 0.41}, "chief_couplings": [{"pair": "Ti–Ti", "distance_Å": 3.57, "neighbours": 3, "spins": "parallel", "J_meV": 9.2}, {"pair": "Ti–Ti", "distance_Å": 7.14, "neighbours": 3, "spins": "parallel", "J_meV": 0.9}, {"pair": "Ti–Ti", "distance_Å": 8.94, "neighbours": 6, "spins": "opposed", "J_meV": -0.3}, {"pair": "Ti–Ti", "distance_Å": 8.94, "neighbours": 6, "spins": "opposed", "J_meV": -0.1}]}, "structure": {"cell": {"a": 6.182, "c": 6.459}, "sites": [["Ag", "2c", "1/3", "2/3", 0], ["Sc", "1b", 0, 0, 0.5], ["Ti", "2d", "1/3", "2/3", 0.5], ["S", "6k", 0.3422, 0, 0.2808]], "relaxed_in": "r²SCAN", "starting_structure": "a calculated one from the Alexandria database"}, "ground_state": {"method": "r²SCAN", "program": "dft", "energy_above_hull_meV_per_atom": 47, "magnetic_order": "antiferromagnetic"}, "notes_on_the_results": {"notes": ["In this calculation it is a metal.", "All of one atom's couplings add up to: Ti +32.1 meV. In such a sum each counts as positive where it favours this order. The model fades them out between 7 and 14 Å, and each sum is of the faded ones, though the chief couplings are given whole. In the model, parallel spins lie 2.0 meV per spin above this order, with the structure held.", "In the model this order is stable against every small turn, so no spiral, canting or other order lies lower.", "Moments this small change their size as they turn, which the model leaves out, so the temperatures may be wrong by a factor of two or more.", "The magnons are from linear spin-wave theory without anisotropy. The higher magnons would be broadened by the electrons' spin flips. The model holds these small moments at a fixed size, so its magnons may be far off.", "With all its spins parallel, the crystal lies 5.0 meV per spin above this order in r²SCAN, which is far more than in the model. The long magnons' speed rests on that energy, so the model's, 9.5 to 18 km/s, isn't given as a value.", "The remaining notes are on the crystal's structure and ground state.", "DFT often gives a metal weak moments that the real one lacks, so this one's may not be real.", "The ground state's Fermi level lies about 0.3 eV above a gap of about 0.6 eV, with 2 electrons between them for every 22 atoms."]}, "run_times": {"this_property": ["r²SCAN single point (22 atoms, 48 k-points, spin-polarised, light settings): 20 s on 4 vCPUs (AMD EPYC).", "r²SCAN single point with exchange couplings (22 atoms, 256 k-points, spin-polarised): 22 min on 32 vCPUs (AMD EPYC).", "UppASD, classical Heisenberg Monte Carlo temperature scan with the model's ground state and spin waves (4 spins and 212 couplings per cell, supercells of some thousands of spins): 48 s on 16 vCPUs (AMD EPYC).", "Together these used 12 vCPU-hours."]}}